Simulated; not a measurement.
{"formula": "KZnF3", "space_group": "Pm-3m", "property": "the elastic constants, and the bulk, shear and Young's moduli", "method": {"name": "small strains, starting from the crystal as relaxed in rVV10", "program": "VASP 6.6.1", "run_in": "rVV10", "as_run": ["VASP strained the relaxed crystal, in rVV10."], "in_general": "The cell is strained slightly along each independent direction, its atoms are relaxed, and the elastic constants are read from the stresses, in the ground state's own method and magnetic order. The moduli are Hill's means for a dense polycrystal at 0 K. They say how a perfect crystal gives at first, and nothing of when it yields or breaks. Our DFT code, VASP or ABINIT gives the forces and stresses, and our own scripts fit the constants to them. Outside our DFT code they also relax the atoms, and they correct VASP's stress for its cutoff."}, "notes": ["VASP strained the relaxed crystal, in rVV10."], "values": {"bulk_modulus_in_GPa": 78, "shear_modulus_in_GPa": 35, "Young's_modulus_in_GPa": 92}, "structure": {"cell": {"a": 4.099}, "sites": [["K", "1a", 0, 0, 0], ["Zn", "1b", 0.5, 0.5, 0.5], ["F", "3c", 0, 0.5, 0.5]], "relaxed_in": "rVV10", "starting_structure": "a measured one from the Crystallography Open Database"}, "notes_on_the_results": {"notes": ["Elastic constants in GPa (atoms relaxed under strains of about 1%): C₁₁ = 133, C₁₂ = 51.0, C₄₄ = 31.9.", "A polycrystal, by Hill's mean: bulk modulus 78.3 GPa, shear modulus 35.3 GPa, Young's modulus 92.0 GPa, Poisson's ratio 0.30."]}, "run_times": {"this_calculation": ["The learned potential PET-OMat, finite-difference Hessian to precondition DFT's relaxation, 2 runs (5 atoms): 1 s each on 4 vCPUs (AMD EPYC).", "VASP, rVV10 relaxation in a fixed cell for the elastic constants, 2 runs (5 atoms, 256 k-points, 1 step): 25 to 28 s each on 16 vCPUs (AMD EPYC).", "Together these used 14 vCPU-minutes."]}}